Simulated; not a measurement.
{"material": "amorphous Ti₆₆La₃₄ oxide", "nominal_atomic_percent": {"La": 12.01, "O": 64.66, "Ti": 23.32}, "how_its_cells_were_made": "The learned potential PET-MAD-S 1.6 cooled 6 melts of about 100 atoms (starting temperature 3200 to 4100 K) at 70 to 90 K/ps, with its pressure corrected to DFT's, to 45% of their starting temperature, and then to 300 K in a few ps. VASP, in r²SCAN+rVV10 without spin, then relaxed each glass's atoms and volume at 0 K. Springs kept the hot anions from pairing. So fast a quench leaves more disorder than a real glass has, and the composition may really crystallise or unmix.", "cell": "Number 4 of 6. One cell's values scatter about the glass's.", "atoms_in_the_cell": {"La": 12, "O": 64, "Ti": 23}, "structure": {"method": "A learned potential's quench, last relaxed in r²SCAN+rVV10 by our DFT code.", "cubic_cell_side_angstrom": 11.01, "positions_angstrom": {"La": [[8.53, 5.71, 6.18], [6.85, 10.35, 0.79], [1.22, 2.39, 2.78], [8.24, 3.2, 2.45], [3.87, 5.37, 4.44], [10.43, 9.45, 7.66], [4.62, 5.98, 8.4], [9.17, 4.67, 9.72], [2.09, 10.88, 10.79], [4.12, 8.02, 0.96], [5.19, 10.51, 8.43], [3.34, 1.61, 5.63]], "O": [[1.78, 0.57, 4.09], [6.35, 1.0, 10.02], [0.41, 8.74, 3.4], [8.8, 0.87, 0.5], [2.37, 9.36, 1.48], [2.02, 6.8, 4.61], [1.27, 8.79, 6.24], [6.4, 1.84, 1.56], [3.14, 9.36, 3.93], [9.93, 4.18, 0.96], [7.06, 6.12, 9.18], [1.39, 5.01, 7.17], [9.91, 3.81, 5.66], [7.2, 4.43, 0.43], [0.69, 6.97, 0.9], [10.17, 0.47, 9.14], [9.63, 7.04, 2.51], [5.59, 3.58, 9.1], [5.23, 1.45, 7.11], [3.84, 10.13, 6.37], [1.97, 2.59, 7.52], [7.95, 5.12, 3.84], [6.66, 6.81, 1.92], [1.89, 4.0, 0.99], [4.81, 7.91, 4.85], [3.97, 3.18, 3.47], [6.37, 8.15, 10.68], [4.62, 3.98, 6.45], [7.77, 7.64, 4.79], [3.16, 7.08, 6.83], [6.16, 6.18, 6.33], [4.26, 10.14, 10.46], [10.65, 6.66, 5.44], [9.96, 1.83, 2.85], [7.84, 9.92, 9.33], [8.18, 10.77, 3.03], [8.1, 1.11, 7.62], [6.0, 8.34, 7.81], [4.94, 5.94, 10.83], [8.82, 6.98, 10.79], [0.07, 8.76, 10.29], [4.66, 3.26, 0.67], [8.01, 1.74, 4.94], [8.1, 2.67, 9.86], [3.65, 5.8, 2.06], [5.5, 9.38, 2.44], [2.81, 7.51, 9.91], [7.68, 3.64, 7.05], [0.54, 5.2, 3.0], [10.68, 3.48, 8.34], [3.13, 1.25, 1.59], [1.57, 10.91, 8.33], [0.53, 5.31, 10.05], [10.75, 1.62, 6.6], [9.31, 10.2, 5.71], [0.53, 0.12, 1.7], [0.45, 7.27, 8.16], [6.43, 9.92, 5.32], [3.05, 4.63, 9.65], [4.86, 0.7, 3.8], [1.72, 3.36, 4.95], [1.33, 2.21, 9.93], [8.71, 7.7, 7.74], [9.13, 9.44, 1.18]], "Ti": [[3.61, 4.69, 0.56], [0.34, 6.9, 3.76], [6.73, 6.24, 0.11], [6.34, 2.76, 10.65], [6.27, 7.92, 5.91], [0.6, 3.47, 6.34], [0.45, 5.12, 1.15], [1.49, 3.85, 9.09], [0.61, 1.38, 8.34], [4.96, 9.9, 4.03], [2.99, 8.69, 5.74], [7.46, 8.07, 9.0], [1.59, 10.04, 2.99], [4.59, 1.95, 2.3], [7.95, 6.78, 3.17], [8.92, 2.29, 6.39], [9.98, 7.98, 0.72], [5.88, 3.09, 7.36], [9.68, 0.24, 1.89], [1.09, 7.21, 9.94], [8.38, 0.86, 9.39], [7.99, 10.85, 4.83], [1.25, 6.76, 6.58]]}}, "density": {"method": "The volume that VASP's r²SCAN+rVV10 gave after the learned potential's quench.", "known_error": "It was 4% from the measured density (root mean square) in 45 oxide glasses and dense films.", "g_per_cm3": 4.72}, "thermal_conductivity": {"method": "Calculated by the harmonic theory of Allen and Feldman, in r²SCAN+rVV10 without spin, by our plane-wave PAW DFT code. That relaxed the cell's atoms again at its volume, to 0.003 eV/Å, and found its force constants by perturbation theory, at 500 eV and Γ. They were interpolated to 4×4×4 wavevectors, with the long-ranged forces of the Born charges. A mode's diffusivity sums its couplings to the others by the heat flux, and we gave that sum's delta function a Gaussian's standard deviation of 1.1 meV, which is four spacings of the lower half of the modes. The modes have Bose–Einstein statistics, and the structure is frozen at every temperature. Anharmonicity, the long free paths of sound waves, any electrons' heat and a film's interfaces are left out.", "known_error": "It usually reads low, and it failed its check on films. For about 55 bulk oxide glasses at room temperature, it gave a median 0.8 of the measured value, and 0.65 to 1.1 for eight in ten. About a quarter of those were measured as diffusivities, which we multiplied by our own heat capacities. For 19 oxide and nitride films the median was 0.8 too, but that range was 0.5 to 1.6, and it predicted the changes between one laboratory's films no better than assuming none. In–Zn and In–Ga–Zn oxides read 0.45 to 0.75, and no oxide of Hf or Zr could be checked. Other temperatures are nearly unchecked, and the cold values can be much lower still, as Si₃N₄'s was at 100 K.", "at_300_k_w_per_m_k": 0.853, "along_x_y_and_z_at_300_k_w_per_m_k": [0.806, 0.867, 0.888], "by_temperature_w_per_m_k": {"100 K": 0.418, "150 K": 0.582, "200 K": 0.703, "250 K": 0.79, "300 K": 0.853, "400 K": 0.934, "500 K": 0.979, "600 K": 1.01}}, "dielectric_response": {"method": "Perturbation theory in r²SCAN+rVV10 by our DFT code, on a shifted 2×2×2 mesh, with the ions' part from the harmonic modes at Γ. One soft mode can dominate that part in a cell.", "known_error": "These weren't themselves checked against measurements. In 356 oxide cells both constants were a median 2% above those of a method in VASP, whose static constant erred by about 25% against measured oxides. That one was 1.6 to 1.8 times too high for five of nine films with much La or Zr, and only 0.4 to 0.6 of the four highest measured constants, those of Nb₂O₅, SrTa₂O₆, LaLuO₃ and a bismuth borate.", "electronic_dielectric_constant": 4.64, "static_dielectric_constant": 26.2, "mean_born_charges_e": {"La": 4.43, "O": -2.53, "Ti": 4.73}}, "run_times": ["r²SCAN+rVV10 relaxation, perturbation theory with a field and Allen–Feldman sums in our DFT code (99 atoms): 683 s on 16 vCPUs (AMD EPYC)."]}